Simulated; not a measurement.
{"formula": "Nb2VMo8", "space_group": "P1", "property": "electric field gradients and quadrupole couplings", "method": {"name": "r²SCAN", "program": "dft", "known_error": "In our tests on 74 crystals, 83 quadrupole couplings of various elements lay typically 10% from the measured ones, and within 25% four times in five, though small ones can be far off."}, "notes": ["The gradients are for atoms at rest. Vzz is the tensor's principal value of largest size. A coupling is the size of eQVzz/h, for the isotope's tabulated quadrupole moment Q (Stone, IAEA, INDC(NDS)-0833, 2021). A site's number counts its element's sites in the structure's order."], "caution": "Some of these results are doubtful; see the notes after them.", "values": {"sites": {"Nb1": {"Vzz_1e21_V_per_m2": 2.18, "asymmetry": 0.09, "Vzz_axis": "along a (towards a neighbouring Nb)", "isotope": "93Nb", "quadrupole_coupling_size_MHz": 16.9, "highest_NQR_line_MHz": 2.81}, "Nb2": {"Vzz_1e21_V_per_m2": 2.6, "asymmetry": 0.08, "Vzz_axis": "towards a neighbouring Nb", "isotope": "93Nb", "quadrupole_coupling_size_MHz": 20.1, "highest_NQR_line_MHz": 3.35}, "V": {"Vzz_1e21_V_per_m2": 0.39, "asymmetry": 0.88, "isotope": "51V", "quadrupole_coupling_size_MHz": 0.491, "highest_NQR_line_MHz": 0.096}, "Mo1": {"Vzz_1e21_V_per_m2": 1.51, "asymmetry": 0.81, "isotope": "95Mo", "quadrupole_coupling_size_MHz": 0.802, "highest_NQR_line_MHz": 0.219}, "Mo2": {"Vzz_1e21_V_per_m2": -1.15, "asymmetry": 0.91, "isotope": "95Mo", "quadrupole_coupling_size_MHz": 0.614, "highest_NQR_line_MHz": 0.165}, "Mo3": {"Vzz_1e21_V_per_m2": -1.2, "asymmetry": 0.11, "isotope": "95Mo", "quadrupole_coupling_size_MHz": 0.638, "highest_NQR_line_MHz": 0.191}, "Mo4": {"Vzz_1e21_V_per_m2": 1.38, "asymmetry": 0.67, "isotope": "95Mo", "quadrupole_coupling_size_MHz": 0.732, "highest_NQR_line_MHz": 0.205}, "Mo5": {"Vzz_1e21_V_per_m2": 2.65, "asymmetry": 0.75, "isotope": "95Mo", "quadrupole_coupling_size_MHz": 1.41, "highest_NQR_line_MHz": 0.388}, "Mo6": {"Vzz_1e21_V_per_m2": -1.45, "asymmetry": 0.85, "isotope": "95Mo", "quadrupole_coupling_size_MHz": 0.769, "highest_NQR_line_MHz": 0.209}, "Mo7": {"Vzz_1e21_V_per_m2": -1.12, "asymmetry": 0.52, "isotope": "95Mo", "quadrupole_coupling_size_MHz": 0.597, "highest_NQR_line_MHz": 0.171}, "Mo8": {"Vzz_1e21_V_per_m2": -1.23, "asymmetry": 0.88, "isotope": "95Mo", "quadrupole_coupling_size_MHz": 0.657, "highest_NQR_line_MHz": 0.177}}}, "structure": {"cell": {"a": 2.75, "b": 6.874, "c": 9.332, "alpha": 92.23, "beta": 95.65, "gamma": 97.69}, "sites": [["Nb", "1a", 0, 0, 0], ["Nb", "1a", 0.2834, 0.4595, 0.3673], ["V", "1a", 0.1856, 0.6363, 0.908], ["Mo", "1a", 0.1006, 0.8242, 0.4588], ["Mo", "1a", 0.3743, 0.2815, 0.8202], ["Mo", "1a", 0.4654, 0.0935, 0.2761], ["Mo", "1a", 0.5513, 0.9107, 0.729], ["Mo", "1a", 0.6421, 0.7295, 0.1812], ["Mo", "1a", 0.7374, 0.5502, 0.6438], ["Mo", "1a", 0.8177, 0.371, 0.0888], ["Mo", "1a", 0.9148, 0.1831, 0.5499]], "relaxed_in": "r²SCAN", "starting_structure": "a calculated one from the Alexandria database"}, "ground_state": {"method": "r²SCAN", "program": "dft", "energy_above_hull_meV_per_atom": 32, "magnetic_order": "none"}, "notes_on_the_results": {"notes": ["At Nb1, a coarser mesh of k-points changes the gradient by 7%.", "At Nb2, a coarser mesh of k-points changes the gradient by 9%.", "By Löwdin's projections, Nb1's d orbitals hold 4.36 electrons, and dxy + dx²−y² − (dxz + dyz)/2 − dz² is −0.06, with z along the axis of Vzz; Nb2's d orbitals hold 4.33 electrons, and dxy + dx²−y² − (dxz + dyz)/2 − dz² is −0.07, with z along the axis of Vzz. These counts move charge from anions to cations, so they compare only between sites with like neighbours, and to about 0.03 electron. A positive imbalance makes Vzz more positive, but uneven p orbitals, which aren't counted, often outweigh it.", "At V, Mo1, Mo2, Mo3, Mo4, Mo5, Mo6, Mo7 and Mo8, a coarser mesh of k-points may change the gradient by up to a quarter, or by 0.04 × 10²¹ V/m² where it is small.", "Where the asymmetry is near 1, Vzz's sign and axis say little."]}, "run_times": {"this_property": ["r²SCAN single point with electric field gradients, 2 runs (11 atoms): 30 s (560 k-points) and 58 s (1,190 k-points) on 16 vCPUs (AMD EPYC).", "r²SCAN single point (11 atoms, 560 k-points): 48 s on 16 vCPUs (AMD EPYC).", "Together these used 36 vCPU-minutes."]}}